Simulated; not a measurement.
{"material": "Nb(110) on Al₂O₃(0001) (corundum structure)", "family": "metal films on oxides and halides", "design": {"metal": "Nb(110)", "substrate": "Al2O3(0001)"}, "interface": "Nb(110) on Al₂O₃(0001) (corundum structure)", "metal_structure": "bcc", "model": "A clean film on a clean face, at 0 K. It is strained to a common cell with at least six of its atoms to a layer, and never to a smaller one or a multiple of that, even where the two lattices match, so it usually meets the face at many different sites. The work of adhesion is the work to part them, or twice the metal's surface energy if that is less. The contact angle follows from it by the Young–Dupré equation.", "method": "r²SCAN+rVV10 with PAW at 450 eV, in the DFT code. The learned potential PET-MAD searched for the face's reconstruction and the film's placing, and DFT relaxed the lowest that it found, with the ceramic's lower half held and the film's outer layers rigid. There is no dipole correction. Each material's crystal and surface energy, and an insulator's band edges, were calculated once beforehand, and aren't among this design's timed runs.", "check_against_measurements": {"summary": "The work of adhesion was compared with published wetting, mostly read at second hand (Harding 1970, Ogino 1973, Li 1992, Gladkikh 2015, and others). Nearly all is of liquid drops, whose works were divided by 0.78, the median ratio of the liquids' measured tensions to the calculated surface energies. On 46 pairs, changes were 0.73 J/m² off, against 0.84 for predicting none, but changes of substrate alone were no better than predicting none, and Fe, Co and Ni on silica came out about 1 J/m² too low. So the least change is supported only for a change of metal. A single contact angle, fitted to all pairs, does better, at 0.60. Pairs that reacted in the laboratory were left out, though some are allowed here, such as Ti on MgO. The angle was not scored, and the height and the barrier are unchecked. Three pairs that were found later, on Y₂O₃ and BaTiO₃, were missed by 0.4 to 0.6 J/m², and leave those figures nearly as they are. Only 16 of the listed crystals were compared, so the rest are unchecked, as are films of Sb, Bi and compounds.", "properties": {"work of adhesion": {"bar": "missed, with an error in a change of 0.73 J/m² where at most 0.45 was allowed, and 73% of signs right where 80% were needed", "least_change_taken_as_resolved": "0.8 J/m²"}}, "failed": {"a work of adhesion's change between two substrates": "an error in a change of 0.68 J/m², against a bar of 0.45 and 0.60 for predicting no change"}}, "work_of_adhesion_J_per_m2": 1.74, "work_to_part_J_per_m2": 1.74, "work_to_part_before_sides_relax_J_per_m2": 2.56, "work_to_part_by_PET_MAD_J_per_m2": 1.3, "contact_angle_degrees": 107, "metal_surface_energy_J_per_m2": 2.48, "ceramic_surface_energy_mean_of_both_faces_J_per_m2": 2.13, "first_layer_above_highest_ceramic_atom_angstrom": 2.06, "first_layer_to_nearest_ceramic_atom": {"Nb–Al": {"least_angstrom": 2.6, "mean_angstrom": 2.75}, "Nb–O": {"least_angstrom": 2.38, "mean_angstrom": 2.63}}, "area_angstrom2": 78.2, "film_principal_strains": [0.0196, -0.001], "angle_as_laid_between_film_shortest_in_plane_bond_and_face_shortest_repeat_degrees": 25.3, "k_mesh": [5, 2, 1], "electron_barrier_with_HSE06_edges_eV": 3.97, "ceramic_HSE06_gap_on_its_mesh_eV": 8.16, "barrier_range_over_the_middle_atoms_eV": 0.31, "barrier_definition": "The bulk's HSE06 conduction edge, lined up on the electrostatic potential at the slab's middle atoms, less the slab's r²SCAN+rVV10 Fermi level. The range is the span of those atoms' line-ups. That span is between single sites of a thin, relaxed slab, and isn't the mean's error. In 101 test designs the innermost atoms alone moved the mean by at most about 0.25 eV.", "bulk_HSE06_and_r2SCAN_edges_seconds_on_16_CPUs": 27, "structure_relaxed_by_PET_MAD": {"cell_angstrom": [[4.752, 0.0, 0.0], [0.0, 16.462, 0.0], [0.0, 0.0, 27.212]], "elements": ["Al", "Al", "Al", "Al", "O", "O", "O", "O", "O", "O", "O", "O", "O", "O", "O", "O", "Al", "Al", "Al", "Al", "Al", "Al", "Al", "Al", "O", "O", "O", "O", "O", "O", "O", "O", "O", "O", "O", "O", "Al", "Al", "Al", "Al", "Al", "Al", "Al", "Al", "O", "O", "O", "O", "O", "O", "O", "O", "O", "O", "O", "O", "Al", "Al", "Al", "Al", "Al", "Al", "Al", "Al", "O", "O", "O", "O", "O", "O", "O", "O", "O", "O", "O", "O", "Al", "Al", "Al", "Al", "Nb", "Nb", "Nb", "Nb", "Nb", "Nb", "Nb", "Nb", "Nb", "Nb", "Nb", "Nb", "Nb", "Nb", "Nb", "Nb", "Nb", "Nb", "Nb", "Nb", "Nb", "Nb", "Nb", "Nb", "Nb", "Nb", "Nb", "Nb", "Nb", "Nb", "Nb", "Nb", "Nb", "Nb", "Nb", "Nb", "Nb", "Nb", "Nb", "Nb"], "positions_angstrom": [[4.75, 2.741, 5.5], [2.374, 6.857, 5.5], [4.75, 10.972, 5.5], [2.374, 15.088, 5.5], [3.876, 1.307, 5.658], [1.5, 5.422, 5.658], [3.876, 9.538, 5.658], [1.5, 13.653, 5.658], [1.678, 2.702, 5.659], [4.054, 6.817, 5.659], [1.678, 10.933, 5.659], [4.054, 15.048, 5.659], [1.569, 0.101, 5.658], [3.945, 4.216, 5.658], [1.569, 8.332, 5.658], [3.945, 12.447, 5.658], [4.75, 16.46, 6.536], [2.374, 4.114, 6.536], [4.75, 8.229, 6.536], [2.374, 12.344, 6.536], [2.375, 1.37, 6.803], [4.751, 5.486, 6.803], [2.375, 9.601, 6.803], [4.751, 13.716, 6.803], [3.273, 16.457, 7.804], [0.897, 4.111, 7.804], [3.273, 8.226, 7.804], [0.897, 12.342, 7.804], [3.118, 2.836, 7.804], [0.742, 6.952, 7.804], [3.118, 11.067, 7.804], [0.742, 15.183, 7.804], [0.735, 1.281, 7.804], [3.111, 5.396, 7.804], [0.735, 9.512, 7.804], [3.111, 13.627, 7.804], [0.0, 2.744, 8.661], [2.376, 6.859, 8.661], [0.0, 10.974, 8.661], [2.376, 15.09, 8.661], [-0.001, 0.006, 9.148], [2.379, 4.111, 9.116], [-0.002, 8.231, 9.12], [2.371, 12.344, 9.148], [1.464, 2.754, 9.991], [3.858, 6.856, 9.964], [1.472, 10.97, 10.016], [3.84, 15.095, 10.037], [4.031, 4.035, 9.955], [1.644, 8.112, 9.978], [4.001, 12.244, 10.05], [1.634, 16.384, 10.039], [4.019, 1.47, 10.011], [1.652, 5.579, 9.968], [3.997, 9.692, 9.989], [1.628, 13.811, 10.04], [2.382, 1.431, 10.976], [4.759, 5.494, 10.884], [2.364, 9.544, 10.965], [4.743, 13.716, 11.013], [4.745, 2.808, 11.234], [2.385, 6.827, 11.196], [4.753, 10.912, 11.254], [2.369, 15.115, 11.286], [0.864, 1.549, 12.213], [3.299, 5.572, 12.121], [0.868, 9.573, 12.096], [3.231, 13.789, 12.219], [3.05, 0.096, 12.22], [0.705, 4.231, 12.134], [3.066, 8.182, 12.156], [0.667, 12.319, 12.229], [3.173, 2.721, 12.083], [0.827, 6.694, 12.127], [3.183, 10.774, 12.202], [0.794, 15.005, 12.207], [4.773, 16.525, 12.598], [2.385, 4.169, 12.651], [4.752, 8.159, 12.639], [2.392, 12.296, 12.566], [3.126, 13.713, 14.725], [5.496, 15.18, 14.797], [2.966, 16.864, 14.633], [5.405, 18.448, 14.585], [3.041, 19.992, 15.122], [5.084, 21.992, 14.212], [2.829, 23.588, 14.516], [5.435, 25.381, 15.074], [3.046, 26.917, 14.56], [5.365, 12.068, 14.646], [3.035, 12.012, 17.012], [5.434, 13.636, 17.068], [3.056, 15.297, 17.058], [5.397, 16.924, 17.017], [3.008, 18.508, 17.12], [5.386, 20.264, 16.976], [2.969, 21.93, 16.955], [5.345, 23.469, 16.966], [3.026, 25.156, 17.02], [5.4, 26.884, 17.111], [3.021, 13.647, 19.382], [5.397, 15.293, 19.382], [3.021, 16.939, 19.382], [5.397, 18.586, 19.382], [3.021, 20.232, 19.382], [5.397, 21.878, 19.382], [3.021, 23.524, 19.382], [5.397, 25.17, 19.382], [3.021, 26.816, 19.382], [5.397, 12.001, 19.382], [3.021, 12.001, 21.712], [5.397, 13.647, 21.712], [3.021, 15.293, 21.712], [5.397, 16.939, 21.712], [3.021, 18.586, 21.712], [5.397, 20.232, 21.712], [3.021, 21.878, 21.712], [5.397, 23.524, 21.712], [3.021, 25.17, 21.712], [5.397, 26.816, 21.712]]}, "structure_relaxed_by_DFT": {"cell_angstrom": [[4.752, 0.0, 0.0], [0.0, 16.462, 0.0], [0.0, 0.0, 27.212]], "elements": ["Al", "Al", "Al", "Al", "O", "O", "O", "O", "O", "O", "O", "O", "O", "O", "O", "O", "Al", "Al", "Al", "Al", "Al", "Al", "Al", "Al", "O", "O", "O", "O", "O", "O", "O", "O", "O", "O", "O", "O", "Al", "Al", "Al", "Al", "Al", "Al", "Al", "Al", "O", "O", "O", "O", "O", "O", "O", "O", "O", "O", "O", "O", "Al", "Al", "Al", "Al", "Al", "Al", "Al", "Al", "O", "O", "O", "O", "O", "O", "O", "O", "O", "O", "O", "O", "Al", "Al", "Al", "Al", "Nb", "Nb", "Nb", "Nb", "Nb", "Nb", "Nb", "Nb", "Nb", "Nb", "Nb", "Nb", "Nb", "Nb", "Nb", "Nb", "Nb", "Nb", "Nb", "Nb", "Nb", "Nb", "Nb", "Nb", "Nb", "Nb", "Nb", "Nb", "Nb", "Nb", "Nb", "Nb", "Nb", "Nb", "Nb", "Nb", "Nb", "Nb", "Nb", "Nb"], "positions_angstrom": [[4.75, 2.741, 5.5], [2.374, 6.857, 5.5], [4.75, 10.972, 5.5], [2.374, 15.088, 5.5], [3.876, 1.307, 5.658], [1.5, 5.422, 5.658], [3.876, 9.538, 5.658], [1.5, 13.653, 5.658], [1.678, 2.702, 5.659], [4.054, 6.817, 5.659], [1.678, 10.933, 5.659], [4.054, 15.048, 5.659], [1.569, 0.101, 5.658], [3.945, 4.216, 5.658], [1.569, 8.332, 5.658], [3.945, 12.447, 5.658], [4.75, 16.46, 6.536], [2.374, 4.114, 6.536], [4.75, 8.229, 6.536], [2.374, 12.344, 6.536], [2.375, 1.37, 6.803], [4.751, 5.486, 6.803], [2.375, 9.601, 6.803], [4.751, 13.716, 6.803], [3.273, 16.457, 7.804], [0.897, 4.111, 7.804], [3.273, 8.226, 7.804], [0.897, 12.342, 7.804], [3.118, 2.836, 7.804], [0.742, 6.952, 7.804], [3.118, 11.067, 7.804], [0.742, 15.183, 7.804], [0.735, 1.281, 7.804], [3.111, 5.396, 7.804], [0.735, 9.512, 7.804], [3.111, 13.627, 7.804], [0.0, 2.744, 8.661], [2.376, 6.859, 8.661], [0.0, 10.974, 8.661], [2.376, 15.09, 8.661], [-0.001, 0.004, 9.142], [2.377, 4.112, 9.113], [-0.004, 8.232, 9.117], [2.373, 12.345, 9.142], [1.462, 2.753, 9.983], [3.853, 6.856, 9.958], [1.472, 10.97, 10.004], [3.84, 15.097, 10.018], [4.027, 4.035, 9.95], [1.638, 8.11, 9.969], [4.004, 12.244, 10.033], [1.636, 16.387, 10.02], [4.019, 1.471, 9.998], [1.645, 5.577, 9.965], [3.995, 9.694, 9.978], [1.631, 13.81, 10.02], [2.379, 1.419, 10.971], [4.75, 5.495, 10.891], [2.362, 9.549, 10.958], [4.746, 13.716, 11.005], [4.743, 2.796, 11.222], [2.375, 6.831, 11.2], [4.75, 10.919, 11.247], [2.374, 15.115, 11.27], [0.854, 1.529, 12.196], [3.284, 5.568, 12.11], [0.863, 9.574, 12.072], [3.235, 13.789, 12.183], [3.056, 0.095, 12.2], [0.694, 4.219, 12.132], [3.07, 8.195, 12.128], [0.671, 12.326, 12.209], [3.168, 2.714, 12.06], [0.814, 6.696, 12.129], [3.176, 10.79, 12.188], [0.796, 15.006, 12.156], [4.774, 16.498, 12.612], [2.381, 4.158, 12.617], [4.746, 8.17, 12.631], [2.391, 12.313, 12.576], [3.117, 13.725, 14.749], [5.509, 15.2, 14.857], [2.963, 16.911, 14.631], [5.382, 18.493, 14.534], [3.003, 20.037, 15.078], [5.188, 21.996, 14.268], [2.888, 23.576, 14.556], [5.47, 25.375, 15.052], [3.038, 26.897, 14.536], [5.354, 12.062, 14.653], [3.023, 12.017, 16.962], [5.419, 13.643, 17.03], [3.057, 15.321, 17.012], [5.414, 16.959, 16.972], [3.001, 18.534, 17.051], [5.383, 20.289, 16.914], [3.004, 21.944, 16.914], [5.379, 23.478, 16.919], [3.038, 25.161, 16.972], [5.379, 26.885, 17.056], [3.022, 13.664, 19.263], [5.398, 15.31, 19.263], [3.022, 16.956, 19.263], [5.398, 18.602, 19.263], [3.022, 20.248, 19.263], [5.398, 21.895, 19.263], [3.022, 23.541, 19.263], [5.398, 25.187, 19.263], [3.022, 26.833, 19.263], [5.398, 12.018, 19.263], [3.022, 12.018, 21.593], [5.398, 13.664, 21.593], [3.022, 15.31, 21.593], [5.398, 16.956, 21.593], [3.022, 18.602, 21.593], [5.398, 20.248, 21.593], [3.022, 21.895, 21.593], [5.398, 23.541, 21.593], [3.022, 25.187, 21.593], [5.398, 26.833, 21.593]]}, "notes_on_the_results": {"warnings": ["The ceramic's highest atom, from which the height is taken, is one Al that stands 0.35 Å higher than the top of the bare face. It needn't have risen alone."]}, "run_times": ["search of a film's placings with PET-MAD (120 atoms): 70 s on 16 vCPUs (AMD EPYC).", "r²SCAN+rVV10 relaxation of a slab, 5 runs (40 to 120 atoms): 57 to 275 s each on 16 vCPUs (AMD EPYC).", "r²SCAN+rVV10 levels of a slab (120 atoms): 63 s on 16 vCPUs (AMD EPYC)."]}